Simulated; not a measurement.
{"formula": "BaBiO3", "space_group": "C2/m", "property": "quasiparticle band gap", "method": {"name": "G₀W₀ from HSE06, without phonons or spin–orbit coupling, but for the values that name the coupling", "program": "dft", "known_error": "In our tests on nine simple compounds of Tl, Pb or Bi, G₀W₀ from r²SCAN was 0.3 eV too wide on average with spin–orbit coupling, and a start from HSE06 adds about 0.25 eV."}, "notes": ["For the gap with spin–orbit coupling, each band edge is moved as the coupling moves it in r²SCAN.", "The DFT code gives the quasiparticle levels, and our own scripts extrapolate them in plane waves and k-points and interpolate them onto a denser mesh of k-points.", "Coordinates of k are in the reciprocal axes of the conventional cell."], "structure": {"cell": {"a": 10.641, "b": 6.15, "c": 6.207, "beta": 125.33}, "sites": [["Ba", "4i", 0.2489, 0, 0.7425], ["Bi", "2a", 0, 0, 0], ["Bi", "2d", 0, 0.5, 0.5], ["O", "4i", 0.2606, 0, 0.1886], ["O", "8j", 0.0396, 0.2577, 0.3011]], "relaxed_in": "r²SCAN", "starting_structure": "a measured one from the Crystallography Open Database"}, "values": {"band_gap_eV": 1.08, "gap_type": "indirect", "valence_top_at": "near k = (0.02, 0.49, −0.5)", "conduction_bottom_at": "zone-boundary point k = (0, 0, 0.5)", "least_direct_gap_eV": 2.16, "least_direct_gap_at": "near k = (0, 0.16, 0.5)", "numerical_error_eV": 0.08, "quasiparticle_weight_at_valence_top": 0.76, "quasiparticle_weight_at_conduction_bottom": 0.78, "gap_between_the_same_states_in_HSE06_eV": 0.68, "gap_between_the_same_states_with_bare_exchange_eV": 5.0, "band_gap_with_spin_orbit_eV": 1.01, "valence_top_with_spin_orbit_at": "zone-boundary point k = (0.5, 0.5, −0.5)", "least_direct_gap_with_spin_orbit_eV": 2.11}, "ground_state": {"method": "r²SCAN", "program": "dft", "energy_above_hull_meV_per_atom": 0, "band_gap_eV": 0.29, "band_gap_with_spin_orbit_eV": 0.22, "magnetic_order": "none"}, "notes_on_the_results": {"notes": ["On 105 k-points, with the screening and the empty bands cut off at 100 eV, G₀W₀'s gap is an unconverged 0.91 eV. Extrapolating the mesh, from 48 and 105 points, changes that by +0.02 eV. Extrapolating the basis, by runs with harder PAW files and cutoffs of up to 260 eV on a coarser mesh, and by a remainder that is fitted to higher cutoffs in small cells, changes it by +0.15 eV. An edge lies between the mesh's points, where the correction is interpolated. The numerical error is about ±0.08 eV, mostly from the basis."]}, "run_times": {"this_property": ["G₀W₀@HSE06 quasiparticle energies with their ground state, 4 runs (10 atoms): from 3.7 min (6 k-points, 456 bands, 105 eV screening cutoff) to 29 min (6 k-points, 1,628 bands, 260 eV screening cutoff) on 16 vCPUs, summing to 56 min.", "G₀W₀@HSE06 quasiparticle energies with their ground state (10 atoms, 105 k-points, 419 bands, 100 eV screening cutoff): 18 min on 60 vCPUs (Intel Xeon).", "G₀W₀@HSE06 quasiparticle energies with their ground state (10 atoms, 6 k-points, 419 bands, 100 eV screening cutoff): 2.7 min on 4 vCPUs (Intel Xeon).", "r²SCAN single point with band energies, 2 runs (10 atoms, 5×5×5 k-mesh): 11 s (bands at 2 k-points) and 17 s (bands at 44 k-points) on 4 vCPUs (Intel Xeon).", "r²SCAN+SOC single point with band energies (10 atoms, 96 k-points, with a search for the band edges): 3.0 min on 16 vCPUs (Intel Xeon).", "Together these used 34 vCPU-hours."]}}